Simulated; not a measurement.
{"film": "amorphous In–Ga–Zn oxide (In:Ga:Zn = 2:1:1)", "defect": "two H in an oxygen vacancy", "method": "Plane-wave PAW DFT in VASP 6.6.1, with the potentials In_d, Ga_d_GW, Zn, O and H, at 450 eV, in a periodic amorphous cell of about 72 metal atoms, made self-consistent at the one k-point (¼, ¼, ¼). Each run begins with a rough one in PBEsol, which in a charged cell gives a BRMIX warning, as it starts from neutral atoms. Every run is a single point at a structure that r²SCAN relaxed in our DFT code, in a cell that a learned potential had quenched. A defect's structure is a minimum from a search about one site. It needn't be the lowest there, nor its charge the stable one. The cell has one defect for about 100 O, and a uniform background cancels any charge. Its O are matched to the perfect film's by the least movement, which also names any vacant site, and a distance from the defect is from the nearest of that site and its H. r²SCAN and LAK are meta-GGAs, and HSE06 is a screened hybrid. A quadrupole coupling, as NMR sees it, is C_Q = eQV_zz/h, where V_zz is the largest principal value in size of the electric field gradient at the nucleus, with the atoms at rest and no spin. η is that tensor's asymmetry, from 0 to 1, and near 1 the sign of C_Q means little. Q is 2.85783 for ²H, −25.58 for ¹⁷O, 772 for ¹¹⁵In, 107 for ⁷¹Ga and 122 for ⁶⁷Zn, in mb (Pyykkö, Mol. Phys. 116, 1328, 2018), the last good to 8%. The cores are frozen, so their polarisation is left out. The atoms described are any H, any hydroxyl's O, the nearest metal to any H on metal and, where electrons are trapped, the nearby metal or pair of metals whose spheres gain most s electrons in r²SCAN. Beside an H, those must also match the metals that hold the electrons in our DFT code. If that leaves no O or no metal, the most changed one is added, which is that within 4 Å whose 1s level the defect moves most, up or down. In, Ga and Zn count as bonded to O within 2.65, 2.35 and 2.5 Å, and to H within 2.45, 2.2 and 2.25, and H to O within 1.3.", "film's_making": "The film is modelled by 8 cubic, periodic and stoichiometric cells of 171 atoms, with no surface and no hydrogen of their own. A learned potential cooled each from a melt, at 10 K/ps from 1,900 to 700 K, at no pressure. r²SCAN relaxed the cells to zero pressure, though a cube keeps a shear stress of about 1 GPa, and aged them: it put a vacancy (neutral, and +2) or a proton at each O, or a hydride beside each metal atom, relaxed, undid that and relaxed again, and kept any form that was over 0.04 eV lower with no O–O or metal–metal bond. A wider search can still find lower ones. A sputtered or ALD film isn't made so, and its structure may differ.", "known_errors": "Against PySCF's r²SCAN with all electrons in 11 small molecules, the gradients at In, Ga and Zn were on average 10 to 12% too small with the usual potentials, and 2 to 4% with semicore ones, which free the next s and p shells. With either they were about 4% too small at O, and 3% too large at H. In four cells of amorphous InGaZnO₄, semicore potentials raised In's by 10%, Ga's by 9% and Zn's by 4%. No value here is corrected for that. In five defects' cells with the usual potentials, a cutoff of 600 eV or four k-points moved an element's in r²SCAN by under 1% on average. No larger cell was tried, and no second code has repeated a film.", "lab_check": "Against seven measured couplings of Zn, Ga and O in crystalline oxides and hydroxides, r²SCAN's median miss was 20%, which misses our bar of 15%, LAK's 20% and HSE06's 18%. r²SCAN's were 20 to 26% too small at three Ga, 43% at the one Zn, and up to 17% too large at three O. With semicore potentials, which we tried afterwards, its median miss was 18%. We found none at In or H, or in a film.", "series": "Quadrupole couplings: pairs of H in oxygen vacancies in amorphous In–Ga–Zn oxide (In:Ga:Zn = 2:1:1)", "cell": {"name": "cell 2, site 107", "atoms_with_no_defect": "In36 Ga18 Zn18 O99", "side_Å": 13.01, "film's_density_g/cm³": 6.1}, "charge": "0", "hydrogen_is": "two H on metals", "metals_about_the_vacant_site_in_the_perfect_film": "In3Zn", "atoms_within_4_Å_of_the_defect_or_described_below,_by_their_numbers_in_this_cell,_xyz_in_Å": "the vacant site: 0.12 0.13 0.05; H 170: 0.00 0.00 0.00; H 171: 2.60 -0.92 -1.41; In 29: 4.27 -1.04 -0.60; In 31: -0.14 -1.67 0.91; Zn 57: 1.04 -1.34 -2.48; In 6: -1.97 0.83 -0.04; In 5: 1.65 1.02 1.44; In 22: 3.10 0.29 -3.27; O 125: 4.20 1.06 -1.58; O 100: 0.59 -2.51 -1.17; O 118: -1.87 -0.52 1.74; O 168: 4.01 -3.13 -1.33; O 167: 1.72 2.22 -0.26; O 116: 2.35 -1.91 -3.91; O 106: 1.02 0.40 -3.17; O 92: 0.86 -0.66 2.56; O 148: -1.75 0.39 -2.17; O 90: 3.38 -0.63 1.29; O 98: 0.06 2.23 2.02; O 86: 4.91 -0.97 -3.33; In 32: 2.21 -3.86 -0.50; Zn 54: 4.01 -2.88 -3.40; O 82: -1.71 2.90 -0.27; O 91: -1.52 -3.15 0.52; O 155: 1.50 -2.97 1.35; Ga 53: -0.60 1.28 -3.30; Ga 40: 3.20 2.66 -1.25; In 10: 0.33 3.73 0.51; O 136: -3.57 -0.55 -0.52; O 160: 6.27 -0.64 -0.54; Ga 44: 2.46 -1.77 2.52; In 19: -3.23 -2.07 1.08; O 134: -0.31 2.99 -2.69", "nuclei": [{"nucleus": "²H of atom 170", "is": "an H on metal", "neighbours_(and_how_many_O_each_metal_has)": "In at 1.91 Å (5 O), In at 2.14 Å (5 O), In at 2.41 Å (5 O); nearest O at 2.61 and 2.79 Å", "C_Q_MHz": {"r²SCAN": 0.026, "LAK": 0.027, "HSE06": 0.027}, "η": {"r²SCAN": 0.76, "LAK": 0.77, "HSE06": 0.78}}, {"nucleus": "²H of atom 171", "is": "an H on metal", "neighbours_(and_how_many_O_each_metal_has)": "In at 1.86 Å (4 O), Zn at 1.94 Å (3 O), In at 2.28 Å (5 O); nearest O at 2.55 and 2.58 Å", "C_Q_MHz": {"r²SCAN": 0.051, "LAK": 0.053, "HSE06": 0.053}, "η": {"r²SCAN": 0.29, "LAK": 0.29, "HSE06": 0.28}}, {"nucleus": "¹⁷O of atom 100", "is": "the most changed O within 4 Å", "neighbours_(and_how_many_O_each_metal_has)": "Zn at 1.82 Å (3 O), In at 2.11 Å (6 O), In at 2.21 Å (5 O), In at 2.36 Å (5 O)", "from_the_defect_Å": 2.58, "in_the_perfect_film": "Zn at 1.92 Å (4 O), In at 2.12 Å (5 O), In at 2.14 Å (6 O), In at 2.56 Å (6 O)", "moved_from_there_Å": 0.2, "in_the_perfect_film_in_r²SCAN": {"C_Q_MHz": 3.77, "η": 0.2}, "C_Q_MHz": {"r²SCAN": 1.51, "LAK": -1.43, "HSE06": 1.58}, "η": {"r²SCAN": 0.88, "LAK": 0.95, "HSE06": 0.74}}, {"nucleus": "¹¹⁵In of atom 31", "is": "the nearest metal to an H on metal", "neighbours": "O at 2.05, 2.13, 2.19, 2.24 and 2.36 Å; H at 1.91 Å; nearest metal Ga at 3.06 Å", "from_the_defect_Å": 1.91, "in_the_perfect_film": "O at 2.05, 2.11, 2.12, 2.16, 2.17 and 2.56 Å; nearest metal In at 3.05 Å", "moved_from_there_Å": 0.19, "in_the_perfect_film_in_r²SCAN": {"C_Q_MHz": 274, "η": 0.64}, "C_Q_MHz": {"r²SCAN": 237, "LAK": 234, "HSE06": 249}, "η": {"r²SCAN": 0.81, "LAK": 0.81, "HSE06": 0.82}}, {"nucleus": "¹¹⁵In of atom 29", "is": "the nearest metal to an H on metal", "neighbours": "O at 2.04, 2.14, 2.23 and 2.31 Å; H at 1.86 Å; nearest metal In at 3.13 Å", "from_the_defect_Å": 1.86, "in_the_perfect_film": "O at 2.02, 2.12, 2.17, 2.17 and 2.52 Å; nearest metal In at 3.15 Å", "moved_from_there_Å": 0.16, "in_the_perfect_film_in_r²SCAN": {"C_Q_MHz": -228, "η": 0.41}, "C_Q_MHz": {"r²SCAN": -334, "LAK": -332, "HSE06": -351}, "η": {"r²SCAN": 0.28, "LAK": 0.28, "HSE06": 0.28}}], "other_atoms_within_4_Å": {"columns": "the atom (and its neighbours), its distance from the defect in Å, C_Q in MHz in the perfect film in r²SCAN, the same here in r²SCAN, LAK and HSE06, and η here in r²SCAN", "rows": ["Zn 57 (3 O and 1 H, was 4 O) 1.94 29.3 -42.7 -42.5 -45.0 0.91", "In 6 (5 O and 1 H, was 6 O) 2.14 143 182 180 191 0.91", "In 5 (5 O and 1 H, was 6 O) 2.25 157 141 139 148 0.45", "In 22 (5 O and 1 H, was 5 O) 2.28 -203 217 216 228 0.53", "O 125 (In3Ga, was In2GaZn) 2.55 -2.44 2.38 2.23 2.52 0.76", "O 118 (In4) 2.61 -4.31 3.46 3.32 3.55 0.90", "O 168 (In3Zn) 2.62 1.96 -2.50 -2.46 -2.59 0.44", "O 167 (In2Ga) 2.65 4.74 4.97 4.62 5.20 0.45", "O 116 (InGaZn2, was InGaZn) 2.70 4.95 2.69 -2.45 -2.82 0.97", "O 106 (InGaZn) 2.71 4.63 5.62 5.24 5.85 0.54", "O 92 (In3Ga) 2.74 2.32 2.48 2.39 2.53 0.60", "O 148 (InGa2) 2.82 4.56 4.75 4.33 5.04 0.46", "O 90 (In3Ga) 2.83 -2.76 -1.84 -1.72 -1.98 0.49", "O 98 (In2Zn) 2.87 2.53 2.89 2.63 3.08 0.71", "O 86 (In2Zn2, was In3Zn) 3.01 3.28 -2.69 -2.57 -2.75 0.48", "In 32 (5 O) 3.10 135 -166 -165 -177 0.92", "Zn 54 (4 O, was 3 O) 3.13 47.2 19.5 19.9 20.0 0.94", "O 82 (In3Ga) 3.33 -2.33 -2.62 -2.43 -2.77 0.49", "O 91 (In3) 3.53 3.45 3.29 2.96 3.55 0.45", "O 155 (In2GaZn) 3.59 -0.89 -1.22 -1.14 -1.31 0.69", "Ga 53 (4 O) 3.59 -11.7 -8.3 -8.3 -8.8 0.35", "Ga 40 (4 O) 3.63 21.2 18.3 18.4 18.7 0.17", "In 10 (7 O) 3.64 -121 -101 -100 -105 0.81", "O 136 (In3Ga) 3.65 -1.39 -1.15 -1.05 -1.19 0.47", "O 160 (In3) 3.78 5.41 5.18 4.77 5.45 0.81", "Ga 44 (5 O) 3.89 12.8 18.4 18.5 19.0 0.16", "In 19 (5 O, was 6 O) 3.98 419 417 412 437 0.06", "O 134 (InGa2) 4.00 5.70 5.73 5.34 5.97 0.23"]}, "run_times": ["r²SCAN ground state, with core levels and field gradients, in VASP, 2 runs (171 to 172 atoms): 487 to 978 s each on 16 vCPUs (AMD EPYC, Intel Xeon).", "LAK ground state, with core levels and field gradients, in VASP (172 atoms): 763 s on 16 vCPUs (Intel Xeon).", "HSE06 ground state, with core levels and field gradients, in VASP (172 atoms): 4,267 s on 16 vCPUs (Intel Xeon)."]}